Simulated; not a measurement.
{"material": "A free film of rutile (P4₂/mnm) TiO2 with (101) faces, 6 layers of cations thick, at +2% biaxial strain, bare", "series": ["A free film of rutile (P4₂/mnm) TiO2 with (101) faces, 6 layers of cations thick, bare. What changes is the strain.", "A free film of a compound in the phase rutile (P4₂/mnm) with (101) faces, 6 layers of cations thick, at +2% biaxial strain, bare. What changes is the compound."], "method": "Plane-wave PAW DFT in VASP 6.6.1, with static nuclei and a 600 eV cutoff, on a neutral periodic film of Ti12O24 with 14 Å of vacuum and a dipole correction. It was cut from the crystal's r²SCAN+rVV10 structure (indexed on a cell of 4.584, 4.584 and 2.951 Å at 90.0°, 90.0° and 90.0°), with a face of 4.676 × 5.560 Å at 90.0°. Energies are on a 2×2 k-mesh that is shifted off Γ. Levels are on a 4×2 one with Γ, which can miss a band's edge, and so are HSE06's energies, as differences from r²SCAN+rVV10's. One-shot HSE06 is HSE06's energy and levels on r²SCAN+rVV10's orbitals, without self-consistency. There is no vibrational energy, substrate or electrode. The learned potential PET-MAD, with an electrostatic term of ours, relaxed 173 arrangements of a face on 1 cut between the layers of cations, with the inside held, and then 10 whole films. It also relaxed 4 starts made from the forms that like films take at another thickness or strain, in a smaller cell or in a like compound. With steps from PET-MAD, r²SCAN+rVV10 relaxed 1 structure. No larger cell was searched, and no other phase unless this film or a like one fell into it. Every atom was free, with no symmetry. The other functionals' values are single points on that structure and on its crystal's. By our own marks, a film keeps its phase if at most a twentieth of its middle layers' bonds break, as few are new, and as vectors they lie within 0.35 Å of the crystal's on average. A bond that moves by over 1.2 Å counts as broken.", "known_errors": ["r²SCAN+rVV10's bare surface energies, as means over Wulff shapes, against 17 measured on oxides, nearly all by calorimetry on powders: 28% off on average (our mark is 25%), and 7 are too large in size; the changes between them are 79% off (mark 50%), and 37 of 49 go the right way. This missed our marks. The measurements disagree too: monoclinic ZrO2 has 3.45 J/m² by its heat of solution (Radha et al., 2009), and 1.93 by that of adsorbing water (Drazin and Castro, 2015).", "r²SCAN+rVV10's shifts of the outer atoms, against 18 from diffraction on TiO2, Al2O3, MgO and ZnO: 64% off on average (our mark is 40%), and 12 are too large in size; 16 of 18 have the right sign. This missed our marks.", "The crystals' ionisation energies in HSE06, one-shot or self-consistent, against 9 from photoemission on oxides and GaN: 7% off on average (our mark is 10%), and 3 are too large in size; the changes between them are 71% off (mark 50%), and 24 of 27 go the right way. This missed our marks.", "A search with twice the effort, from another seed, found a lower form, by over 0.02 J/m², in 0 of 40 bare films that keep their phase. The largest gain was 0.00 J/m², or 0% of their mean surface energy.", "The records give the forms so found, but a film with no such start may have missed as much.", "In PBEsol, Quantum ESPRESSO's energies for each area differ from VASP's by 1.1% on average, in 82 of our bare films.", "On average over the 83 of our bare TiO2 films that had both, one-shot HSE06 differs from self-consistent HSE06 by 1.2% in the energy for each area, -0.04 eV (-0.4%) in the ionisation energy and +0.40 eV (+10.1%) in the gap.", "All these functionals put the anatase, brookite and α-PbO₂-type crystals under rutile, but calorimetry has the first two 27 and 7 meV per cation over it (Ranade et al., 2002), so comparisons of TiO2's phases are biased against rutile."], "thickness_at_the_crystal's_density_nm": 1.47, "r²SCAN+rVV10_phase": "Of the 36 bonds that its middle has as cut, it has broken 0, and it has made 0 new. As vectors they lie 0.15 Å from the crystal's. The coordination there is 5.6. So it keeps its phase.", "energies": {"about": "The film's energy over that of its crystal under the same strain, for the area of its two faces, so it's their mean.", "surface_energy_J_per_m2": {"r²SCAN+rVV10": 1.399, "r²SCAN": 1.181, "PBEsol": 1.077, "LDA": 1.3, "one-shot HSE06": 1.033, "HSE06": 1.048, "spread_as_percent_of_the_main_value": 26}, "the_compound's_usual_phase": "rutile (P4₂/mnm)", "the_film's_energy_over_that_phase's_crystal_meV_per_cation": {"r²SCAN+rVV10": 408.5, "r²SCAN": 342.1, "PBEsol": 316.8, "LDA": 402.9, "one-shot HSE06": 313.3, "HSE06": 317.1}, "its_own_crystal's_part_of_that_meV_per_cation": {"r²SCAN+rVV10": 30.1, "r²SCAN": 22.6, "PBEsol": 25.6, "LDA": 51.4, "one-shot HSE06": 34.0, "HSE06": 33.6}}, "r²SCAN+rVV10_stress": {"about": "The film's stress beyond its crystal's, as the mean of its two faces. It's positive where a face would shrink, and x is along the cell's first axis.", "surface_stress_N_per_m": {"xx": -0.76, "yy": -0.75, "xy": -0.03}, "the_crystal's_own_GPa": {"xx": 6.67, "yy": 8.14, "xy": 0.05}}, "levels_eV": {"the_top's_vacuum_over_the_bottom's": {"r²SCAN+rVV10": -0.01, "r²SCAN": -0.01, "PBEsol": -0.01, "LDA": -0.01, "HSE06": -0.01}, "about_the_edges": "Against the vacuum beside each face. The film's own edges are its last filled and first empty levels, wherever in the film they lie. The crystal's edges are those of the bulk, placed by the mean potential at the middle layers' cations, so they leave out surface states and confinement.", "the_film's_own_edges": {"r²SCAN+rVV10": {"top": {"ionisation_energy": 6.9, "electron_affinity": 4.48}, "bottom": {"ionisation_energy": 6.91, "electron_affinity": 4.49}, "gap": 2.42}, "one-shot HSE06": {"top": {"ionisation_energy": 7.59, "electron_affinity": 3.56}, "bottom": {"ionisation_energy": 7.6, "electron_affinity": 3.57}, "gap": 4.02}, "HSE06": {"top": {"ionisation_energy": 7.6, "electron_affinity": 3.99}, "bottom": {"ionisation_energy": 7.61, "electron_affinity": 4.0}, "gap": 3.61}}, "the_crystal's_edges": {"r²SCAN+rVV10": {"top": {"ionisation_energy": 6.78, "electron_affinity": 4.57}, "bottom": {"ionisation_energy": 6.79, "electron_affinity": 4.58}, "gap": 2.21}, "one-shot HSE06": {"top": {"ionisation_energy": 7.45, "electron_affinity": 3.66}, "bottom": {"ionisation_energy": 7.46, "electron_affinity": 3.67}, "gap": 3.79}, "HSE06": {"top": {"ionisation_energy": 7.46, "electron_affinity": 4.1}, "bottom": {"ionisation_energy": 7.47, "electron_affinity": 4.11}, "gap": 3.36}}}, "r²SCAN+rVV10_structure": {"about": "Coordinations are Hoppe's effective ones, with their weighted bond lengths. An anion's charge is Bader's, with its hydrogens'. A face's anions are those down to 1.2 Å under its outer layer of cations.", "space_group_within_0.05_A": "P2_1/c", "its_cut_leaves_two_like_faces": true, "the_crystal": {"coordination": 6.0, "bond_A": 1.967, "bader_charge_e": 2.36, "anions": ["4 O on 3 cations at 1.97 Å, -1.18 e"]}, "layers_of_cations_from_the_top": {"coordination": [4.1, 5.6, 5.7, 5.6, 5.6, 4.1], "bond_A": [1.87, 1.95, 1.954, 1.953, 1.95, 1.87], "bader_charge_e": [2.28, 2.35, 2.35, 2.35, 2.35, 2.28]}, "spacings_between_them_A": [2.313, 2.519, 2.419, 2.518, 2.313], "their_changes_from_the_crystal's_percent": [-5.5, 3.0, -1.1, 2.9, -5.5], "each_face's_anions_and_any_foreign_ones_inside": {"top": ["2 O on 2 cations at 1.84 Å, -1.10 e", "2 O on 3 cations at 2.03 Å, -1.21 e"], "bottom": ["2 O on 2 cations at 1.84 Å, -1.10 e", "2 O on 3 cations at 2.03 Å, -1.21 e"]}, "cell_A": [[4.676, 0.0, 0.0], [0.0, 5.56, 0.0], [0.0, 0.0, 27.6]], "fractional_positions": {"O": "0.2809 0.7000 0.7468; 0.2209 0.2000 0.7467; 0.7002 0.1336 0.6960; 0.8014 0.6336 0.6959; 0.2002 0.9162 0.6587; 0.3021 0.4163 0.6586; 0.8068 0.3447 0.6068; 0.6954 0.8448 0.6067; 0.3106 0.1230 0.5713; 0.1911 0.6230 0.5713; 0.6920 0.5567 0.5179; 0.8097 0.0568 0.5179; 0.1920 0.3287 0.4821; 0.3101 0.8287 0.4820; 0.8109 0.7624 0.4287; 0.6912 0.2624 0.4286; 0.3065 0.5407 0.3933; 0.1953 0.0408 0.3932; 0.7000 0.9691 0.3413; 0.8018 0.4693 0.3413; 0.2007 0.7520 0.3041; 0.3017 0.2520 0.3040; 0.7811 0.1856 0.2533; 0.7214 0.6856 0.2532", "Ti": "0.0537 0.9441 0.7189; 0.4484 0.4444 0.7188; 0.5337 0.1212 0.6351; 0.9683 0.6215 0.6350; 0.0276 0.3307 0.5438; 0.4736 0.8311 0.5438; 0.5285 0.5553 0.4562; 0.9739 0.0556 0.4561; 0.0337 0.7642 0.3650; 0.4683 0.2645 0.3649; 0.5536 0.9411 0.2812; 0.9485 0.4413 0.2811"}}, "run_times": ["a crystal's r²SCAN+rVV10 relaxation in VASP, with steps from PET-MAD, 3 runs (6 atoms): 218 to 370 s each on 8 vCPUs (AMD EPYC, Intel Xeon).", "a search of the faces with the learned potential PET-MAD, 2 runs (36 atoms): 83 to 187 s each on 16 vCPUs (AMD EPYC, Intel Xeon).", "a film's r²SCAN+rVV10 relaxation in VASP, with steps from PET-MAD (36 atoms): 1,392 s on 16 vCPUs (AMD EPYC).", "relaxations with the learned potential PET-MAD (36 atoms): 49 s on 8 vCPUs (AMD EPYC).", "a film's single points in VASP, in r²SCAN+rVV10, r²SCAN, PBEsol and the LDA, with Bader's charges by critic2 (36 atoms): 867 s on 16 vCPUs (AMD EPYC).", "a film's one-shot HSE06 single point in VASP, after one in r²SCAN+rVV10 (36 atoms): 542 s on 16 vCPUs (AMD EPYC).", "a film's HSE06 single point in VASP, after one in r²SCAN+rVV10 (36 atoms): 6,934 s on 32 vCPUs (AMD EPYC).", "a crystal's single points in VASP, in r²SCAN+rVV10, r²SCAN, PBEsol and the LDA, with Bader's charges by critic2, 3 runs (6 atoms): 153 to 170 s each on 8 vCPUs (AMD EPYC).", "a crystal's one-shot HSE06 single point in VASP, after one in r²SCAN+rVV10, 3 runs (6 atoms): 147 to 351 s each on 8 vCPUs (AMD EPYC, Intel Xeon).", "a crystal's HSE06 single point in VASP, after one in r²SCAN+rVV10, 2 runs (6 atoms): 1,200 to 2,402 s each on 16 vCPUs (AMD EPYC, Intel Xeon).", "a crystal's HSE06 single point in VASP, after one in r²SCAN+rVV10 (6 atoms): 2,179 s on 32 vCPUs (AMD EPYC).", "a crystal's r²SCAN+rVV10 relaxation in VASP, with steps from PET-MAD, 2 runs (12 to 24 atoms): 394 to 976 s each on 16 vCPUs (AMD EPYC, Intel Xeon)."]}